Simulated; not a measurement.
{"formula": "La3Pd2AgIn3", "space_group": "P-62m", "property": "plasma frequency and Fermi velocity", "method": {"name": "r²SCAN", "program": "The DFT code and BoltzTraP2 26.3.1", "known_error": "In our tests on 28 metals, its plasma frequencies missed the measured ones by 13% in the median and were mostly too high, most of all in the magnets Fe and FeSn, at 1.7 and 2.6 times the measured."}, "notes": ["BoltzTraP2 interpolated the bands from 108 irreducible k-points. The sums over the Fermi surface are at 300 K, without spin–orbit coupling. The plasma frequency is Drude's, unscreened. All electrons are taken to have one mean free path λ, which isn't calculated. Correlations that make electrons heavier are left out."], "structure": {"cell": {"a": 7.889, "c": 4.131}, "sites": [["La", "3f", 0.4178, 0, 0], ["Pd", "2d", "1/3", "2/3", 0.5], ["Ag", "1a", 0, 0, 0], ["In", "3g", 0.7466, 0, 0.5]], "relaxed_in": "r²SCAN", "starting_structure": "a calculated one from the Open Quantum Materials Database"}, "values": {"plasma_frequency_eV": 3.14, "rms_fermi_velocity_1e5_m_per_s": 4.05, "resistivity_times_mean_free_path_1e-16_ohm_m2": 22.8, "lowest_plasma_frequency_eV": 2.15, "highest_plasma_frequency_eV": 4.51, "resistivity_times_mean_free_path_along_best_axis_1e-16_ohm_m2": 11.4, "resistivity_times_mean_free_path_along_worst_axis_1e-16_ohm_m2": 45.7}, "ground_state": {"method": "r²SCAN", "program": "dft", "energy_above_hull_meV_per_atom": 0, "magnetic_order": "none"}, "notes_on_the_results": {"notes": ["The plasma frequency is 2.15 eV in the ab plane and 4.51 along c, with a root mean square of 3.14. On their own k-mesh, these sums have 0.57 states per eV and atom at the Fermi level.", "The resistivity times λ is 45.7 × 10⁻¹⁶ Ω m² in the ab plane and 11.4 along c, with a harmonic mean of 22.8."]}, "run_times": {"this_property": ["r²SCAN single point with band energies (9 atoms, 250 k-points, bands at 42 k-points): 24 s on 4 vCPUs (AMD EPYC).", "r²SCAN single point with band energies, 2 runs (9 atoms, 250 k-points): 15 s (bands at 108 k-points) and 32 s (bands at 320 k-points) on 16 vCPUs (AMD EPYC).", "BoltzTraP2, band interpolation and Boltzmann transport, 2 runs (9 atoms, 6 bands): 3 s (42 irreducible k-points) and 4 s (108 irreducible k-points) on 4 vCPUs (Intel Xeon).", "Together these used 15 vCPU-minutes."]}}